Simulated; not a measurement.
{"formula": "AgCuCdSnSe4", "space_group": "I-4", "property": "surface energy and work function", "of": {"face": "(1 0 1)", "terminations": ["half a plane of Cu, with Se at 0.63 Å and Cd at 1.31 Å beneath it as cut", "half a plane of Cu, with Se at 0.65 Å and Ag at 1.31 Å beneath it as cut"]}, "method": {"name": "r²SCAN+rVV10 on a slab", "program": "dft", "known_error": "In our r²SCAN tests, work functions were 0.2 eV too low on average and up to 0.7 (37 faces of 16 crystals), and five elements' mean surface energies within 21% of measurement; compounds' are untested."}, "notes": ["The surface stress is rough: in our test on one face of a metal, it went from 0.8 to 1.9 N/m with the mesh and the thickness.", "The cut leaves half of one plane on each side, and a face that ends in a whole plane can have very different values.", "The cut breaks 5.1 Cu–Se (2.42 Å), 2.5 Ag–Se (2.62 Å) and 2.5 Cd–Se (2.64 Å) bonds per nm², for the two new faces together.", "The slab's two sides differ, so its energy and stress are their means, and any pair of numbers is in the order of the terminations.", "The slab is bare and stoichiometric. A learned potential (PET-OMat) chose its cut and starting positions, from which r²SCAN+rVV10 relaxed it, with its middle held. A reconstruction may have been missed, and no other thickness was tried.", "The values leave out spin–orbit coupling.", "The remaining notes are on the crystal's structure and ground state.", "r²SCAN+rVV10 puts Cu's and Ag's filled d levels too high, so such a compound's gap is typically 0.6 to 1.1 eV too narrow, and can close."], "caution": "Some of these results are doubtful; see the notes after them.", "structure": {"cell": {"a": 5.824, "c": 12.162}, "sites": [["Ag", "2a", 0, 0, 0], ["Cu", "2c", 0, 0.5, 0.25], ["Cd", "2b", 0, 0, 0.5], ["Sn", "2d", 0, 0.5, 0.75], ["Se", "8g", 0.2362, 0.2599, 0.1341]], "relaxed_in": "r²SCAN+rVV10", "starting_structure": "a calculated one from the Open Quantum Materials Database", "slab": {"atoms": 48, "thickness_A": 15.8, "surface_cell": {"a": 7.34, "b": 11.04, "gamma": 104.3}}}, "values": {"mean_surface_energy_J_per_m2": 0.5, "work_function_eV": null, "mean_tensile_surface_stress_averaged_over_directions_N_per_m": 0.0, "outer_atoms_move_out_from_slab_middle_A": [{"Cu": -1.22}, {"Cu": -1.11}]}, "ground_state": {"method": "r²SCAN+rVV10", "program": "dft", "energy_above_hull_meV_per_atom": 24, "magnetic_order": "none"}, "notes_on_the_results": {"notes": ["The crystal has next to no gap, but the slab has one of 0.23 eV, and its Fermi level is taken at the middle of that. So its levels are unreliable, and aren't given as values.", "Relaxing moves Cu atoms by up to 1.3 Å, so the values are of a face that has rearranged, and may no longer end as it was cut.", "Another cut of this face gives 0.46 J/m², as the mean of its two sides."]}, "run_times": {"this_property": ["The learned potential PET-OMat, first guess at the structure, which DFT may not use (8 atoms): 9 s on 4 vCPUs (AMD EPYC).", "The learned potential PET-OMat, screening and relaxations of candidate slabs, 3 runs (at most 112 atoms): from 82 s (1 face) to 6.7 min (14 faces) on 16 vCPUs, summing to 9.8 min.", "r²SCAN+rVV10 relaxation in a fixed cell, 5 runs (cell with vacuum): from 2.3 min (24 atoms, 35 k-points, 7 steps) to 10 min (48 atoms, 28 k-points, 12 steps) on 16 vCPUs (AMD EPYC), summing to 25 min.", "r²SCAN+rVV10 single point, 10 runs: from 33 s (8 atoms, 1,024 k-points) to 4.5 min (48 atoms, 50 k-points, cell with vacuum) on 16 vCPUs (AMD EPYC), summing to 22 min.", "r²SCAN+rVV10 single point with band energies, 2 runs (cell with vacuum): 3.2 min (24 atoms, 80 k-points, bands at 29 k-points) and 4.5 min (48 atoms, 40 k-points, bands at 17 k-points) on 16 vCPUs (AMD EPYC).", "Together these used 17 vCPU-hours.", "These runs were for 5 cuts of its faces together."]}}